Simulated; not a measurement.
{"formula": "CaYCuTeSe2", "space_group": "Cmcm", "property": "point defect", "of": {"defect": "Se vacancy"}, "method": {"name": "DD-RSH-CAM supercell at one k-point, with the atoms held where r²SCAN+rVV10 left them after a search in PBEsol, and corrected for its size", "program": "VASP 6.6.1, with our DFT code for the band gap and the permittivities, our DFT code for the step to the valence-band top, and pydefect 0.10.1 for the correction", "known_error": "Seven anion vacancies' levels were 0.2 eV from measured ones on average. Any check of this hybrid's levels against measurement, here or in the notes, used r²SCAN's step from the supercell's highest filled level to the valence-band top. None was repeated with the hybrid's own step, which is used here. That step is calculated in our DFT code, and is taken to be the same in VASP."}, "notes": ["Charges from +2 to 0 were calculated, in a supercell of 60 atoms whose images lie 11.1 Å apart. There, at one mean-value k-point, away from Γ, VASP relaxed six defect structures with PBEsol, and then, with r²SCAN+rVV10, the best at each charge that the defect held. A relaxation stops, often at its first step in the second functional, once it is predicted to gain under 4 meV more in the first or 8 meV in the second, and that gain is counted. One that runs out of steps may have up to 50 meV left. The size correction (after Kumagai and Oba) uses a static permittivity of 13.1 to 17.3 by axis.", "The remaining notes are on the crystal's structure and ground state.", "r²SCAN+rVV10 puts Cu's and Ag's filled d levels too high, so such a compound's gap is typically 0.6 to 1.1 eV too narrow, and can close."], "caution": "Some of these results are doubtful; see the notes after them.", "structure": {"cell": {"a": 4.034, "b": 13.549, "c": 11.07}, "sites": [["Ca", "4c", 0, 0.2187, 0.25], ["Y", "4a", 0, 0, 0], ["Cu", "4c", 0, 0.5242, 0.25], ["Te", "4c", 0, 0.9013, 0.25], ["Se", "8f", 0, 0.3648, 0.5766]], "relaxed_in": "r²SCAN+rVV10", "starting_structure": "a calculated one from the Open Quantum Materials Database"}, "values": {"host_band_gap_eV": 1.74, "stable_charges": [2, 1, 0], "further_charges_may_be_stable": true, "transition_levels": [{"charges": "+2/+1", "above_valence_band_eV": 0.67, "below_conduction_band_eV": 1.07}, {"charges": "+1/0", "above_valence_band_eV": 0.94, "below_conduction_band_eV": 0.81}]}, "ground_state": {"method": "r²SCAN+rVV10", "program": "our DFT code", "energy_above_hull_meV_per_atom": 41, "magnetic_order": "none"}, "notes_on_the_results": {"notes": ["VASP then ran DD-RSH-CAM on three of the defect's structures and on the perfect cell, with the atoms held. Those are the states that were stable in r²SCAN or might become so, and the hybrid hasn't tested any other charge. The valence-band top is the perfect cell's highest level, moved by DD-RSH-CAM's own step from its k-point to the true top, and the gap of 1.7 eV is DD-RSH-CAM's by our DFT code. These values leave out spin–orbit coupling, which narrows the ground state's gap by 0.07 eV. The step from the perfect cell's highest filled level to the valence-band top is 0.41 eV, by two DD-RSH-CAM runs in our DFT code on r²SCAN+rVV10's structures: the perfect supercell at its one k-point, and the crystal's own cell on a k-mesh. Having only one k-point shifts that level, usually downwards through the exact exchange, and counting the step from it cancels that error. DD-RSH-CAM's share of exact exchange falls from 100% at short range to 14% at long range, which is the inverse of the crystal's electronic permittivity, and is half way between at 0.4 Å. In our tests DD-RSH-CAM gives Cu₂O its measured gap, but makes those of CuCl, CuBr and CuI 0.5 to 0.8 eV too wide.", "As the Fermi level rises through the gap, the defect's charge goes from +2 to +1, then 0. (+2/+1) lies 0.67 eV above the valence-band top and 1.07 eV below the conduction-band bottom. (+1/0) lies 0.94 eV above the valence-band top and 0.81 eV below the conduction-band bottom. No negative state was found to be stable in the gap.", "Counting from the valence-band top, the study from r²SCAN+rVV10's energies, in HSE06's gap of 1.5 eV, has (+2/+1) at 0.43 eV; (+1/0) at 0.55 eV. That puts (+2/+1) 1.04 eV and (+1/0) 0.91 eV below HSE06's conduction-band bottom.", "At a charge of +2, its nearest Cu (at first 2.44 Å away) moves about 0.75 Å outwards, and its 2 nearest Y (at first 2.85 Å away) move about 0.25 Å outwards. At a charge of +1, with one unpaired electron and 62% of the atoms' spin on two Y and one Cu, its nearest Cu (at first 2.44 Å away) moves about 0.1 Å inwards, and its 2 nearest Y (at first 2.85 Å away) move about 0.1 Å outwards. At a charge of 0, its nearest Cu (at first 2.44 Å away) moves about 0.6 Å inwards, and its 2 nearest Y (at first 2.85 Å away) move by under 0.05 Å on average.", "No run was made at a negative charge, since the search stops where PBEsol shows no level of the defect's own for more electrons, so such a state isn't ruled out."]}, "run_times": {"this_property": ["Our DFT code, r²SCAN DFPT permittivity and Born charges with their ground state (12 atoms, 96 k-points, further k-points of its own for the field's response): 83 s on 16 vCPUs (AMD EPYC).", "Our DFT code, RPA@r²SCAN dielectric matrix at one q-point with its ground state (12 atoms, 3 k-points, 1,262 empty bands, 150 eV screening cutoff): 30 s on 16 vCPUs (AMD EPYC).", "Our DFT code, DD-RSH-CAM single point (12 atoms, 81 k-points): 2.2 min on 16 vCPUs (AMD EPYC).", "Our DFT code, DD-RSH-CAM's screened stand-in single point with band energies (12 atoms, 81 k-points, bands at 1 k-point): 2.5 min on 16 vCPUs (AMD EPYC).", "Our DFT code, r²SCAN single point, 2 runs (12 atoms): 12 s (40 k-points) and 36 s (144 k-points) on 4 vCPUs (AMD EPYC).", "Our DFT code, r²SCAN single point with band energies, 2 runs (12 atoms, 40 k-points): 16 s (bands at 4 k-points) and 27 s (bands at 52 k-points) on 4 vCPUs (AMD EPYC).", "Our DFT code, HSE06 single point with band energies (12 atoms, 81 k-points, bands at 1 k-point): 2.6 min on 16 vCPUs (AMD EPYC).", "Our DFT code, r²SCAN single point with band energies (12 atoms, 96 k-points, bands at 4 k-points): 21 s on 4 vCPUs (Intel Xeon).", "Our DFT code, r²SCAN DFPT Γ-point phonons, permittivity and Born charges with their ground state (12 atoms, 96 k-points, further k-points of its own for the field's response): 2.7 min on 16 vCPUs (Intel Xeon).", "pydefect, finite-size charge corrections, 8 runs: 2 to 3 s each on 4 vCPUs, summing to 21 s.", "Our DFT code, DD-RSH-CAM single point of the perfect supercell for the step to the valence-band top (60 atoms, 1 k-point): 31 s on 16 vCPUs (Intel Xeon).", "Our DFT code, DD-RSH-CAM single point with band edges for the step to the valence-band top (12 atoms, 84 k-points): 30 s on 16 vCPUs (Intel Xeon).", "Its runs, timed or not, include those on the perfect crystal, and the semilocal search for the defect's structures."]}}